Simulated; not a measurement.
{"formula": "Ca2MnGaS5", "space_group": "Cmc2_1", "property": "magnetic ground state among collinear orders", "method": {"name": "r²SCAN", "program": "dft", "known_error": "On insulators without a U in our tests, it told rightly whether a magnet has a net moment or is an antiferromagnet in 124 of 135, missed measured ordered moments by 0.4 μB on average, and gave an order to 9 of 22 that really have none. Its competing phases and elements may have used any of our builds. Put on one zero, their energies agreed within 0.13 meV per atom in nine of ten, but about one magnetic run in fifty ended in another state."}, "notes": ["The moments are spins alone, and a site's is that within a sphere whose radius is about 0.4 of its atom's shortest bond.", "A label such as S4 counts that element's sites, in the structure's order."], "caution": "Some of these results are doubtful; see the notes after them.", "values": {"magnetic_order": "antiferromagnetic", "kind_of_order_is_decided_in_this_method": true, "net_moment_μB_per_formula_unit": 0.0, "site_moments_μB": {"Mn": [3.72, -3.72], "S4": [0.07, -0.07]}, "list_of_orders": [{"order": "the ground state's order (spins opposed in all of the Mn–Mn pairs at 3.68 Å, half at 6.24 Å and half at 8.84 Å)", "energy_meV_per_magnetic_atom": -18.2}, {"order": "spins opposed in half of the Mn–Mn pairs at 3.68 Å, 3/4 at 6.24 Å and 1/4 at 8.84 Å", "energy_meV_per_magnetic_atom": -9.2}, {"order": "spins opposed in half of the Mn–Mn pairs at 3.68 Å, 1/4 at 6.24 Å and 3/4 at 8.84 Å", "energy_meV_per_magnetic_atom": -8.2}, {"order": "spins opposed in none of the Mn–Mn pairs at 3.68 Å, none at 6.24 Å and all at 8.84 Å", "energy_meV_per_magnetic_atom": -2.7}, {"order": "parallel spins", "energy_meV_per_magnetic_atom": 0}]}, "structure": {"cell": {"a": 3.682, "b": 17.258, "c": 11.84}, "sites": [["Ca", "4a", 0, 0.1012, 0], ["Ca", "4a", 0, 0.1214, 0.3445], ["Mn", "4a", 0, 0.2275, 0.6116], ["Ga", "4a", 0, 0.4301, 0.2042], ["S", "4a", 0, 0.054, 0.5923], ["S", "4a", 0, 0.2713, 0.977], ["S", "4a", 0, 0.2986, 0.2399], ["S", "4a", 0, 0.365, 0.6639], ["S", "4a", 0, 0.4891, 0.3711]], "relaxed_in": "r²SCAN", "starting_structure": "a calculated one from the Alexandria database"}, "ground_state": {"method": "r²SCAN", "program": "dft", "energy_above_hull_meV_per_atom": 70}, "notes_on_the_results": {"notes": ["By their coarse meshes of k-points, the list's energies can be several meV off.", "Spins are opposed in all of the Mn–Mn pairs at 3.68 Å. The spins form (110) layers 1.6 to 2.0 Å apart, two up and two down.", "This is the lowest state found from nine collinear starts. The list's distances and energies, per Mn, are from rougher runs with fewer k-points, on the structure relaxed from parallel spins. With the two compared states relaxed and with the full k-points, this state lies 18.8 meV per Mn below parallel spins. The list leaves out further states, from −1.8 up.", "Calculated moments can open a gap as narrow as this crystal's in one that is really a metal, as r²SCAN's do in TaSe₂, though a real gap may also be wider."]}}